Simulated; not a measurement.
{"what": "The least recoil energy that knocks HfCl off a surface, as in sputtering and in the ion step of plasma atomic layer etching", "surface": "a rearranged form of bare monoclinic HfO₂(001), then modified (O replaced by 2 Cl: 3 in the cell, or 2.8 per nm²)", "kick": "It's given to the group HfCl, led by its Hf, with ligands that it shared with its neighbours, along the outward normal. All its atoms get the same velocity, whereas a real collision usually hits one. Of a recoil of the Hf alone, only 83% would be the motion of the group as a whole, so its threshold could be quite different.", "series": "Other records change the material, its ending, the modifier, its coverage, the kicked atoms or the angle.", "method": "Born–Oppenheimer molecular dynamics in plane-wave PAW DFT, with r²SCAN in VASP, a cutoff of 400 eV and no dipole correction. It has Γ alone, Gaussian smearing of 0.08 eV, whose free energy it follows, and the PAW files Cl, Hf_pv and O.", "search": "The kicked atoms are given one common velocity, and the rest start still, at 0 K. Velocity Verlet moves them on VASP's forces, with no thermostat and a time step that keeps each move under about 0.1 Å. As bonds stretch, the electrons are solved again from spin-polarised starts, and a lower state is taken. A trial near the threshold then goes back to about where that state became the lower. The energy that it still gains is added to the outward motion of the kicked atoms and their ligands. A trial ends once the leading atom has turned back, or has come clear, with whatever it carries, by 2.5 Å more than the covalent radii's sum and at least 4 Å, or by 0.8 Å less once it's over the whole slab and pulled by under 0.2 eV/Å. One that does neither in 1.6 ps or 700 steps, or that nears the slab's next image, counts as not leaving. One that is clear counts as leaving if it has energy to spare. That is its kinetic energy along the normal, less the binding that remains and the numerical drift of the total energy, of which a hot molecule, or one with atoms that weren't kicked, is charged only its rise's share. The binding comes from the slab and the fragment calculated apart, each neutral and as it stands. Kicks are tried until one that takes it off and one that doesn't lie within 6%. That assumes that a stronger kick never does less, which can fail where the atom runs into others or can take them with it. Where that seemed likely, a weaker kick was tried too.", "limits": "This is one site and one direction, and counts only the first flight. What leaves is taken to be neutral, and the electrons stay in their lowest state that was found. Their total spin is free to change, which a real flight may be too quick for, and would then cost more. There are no vibrations, which would spread the threshold, and no spin–orbit coupling, which would lower it for a heavy open-shell atom. It isn't the ion energy at which sputtering begins, since an ion passes on only part of its energy, and that has to be turned outwards.", "check_against_measurements": "Three thresholds in r²SCAN were checked against electron-beam damage. A threshold's largest part is the energy to free an atom, which was checked by 24 elements' cohesive energies, without zero-point or spin–orbit terms. In r²SCAN those are a mean of 0.36 eV (6%) off, and the differences between elements 0.51 eV (25%), of which 94% have the right sign. The three thresholds meet the marks that were set beforehand, and those differences miss theirs, of 20%. Neither check has a surface of this sort, so it's unchecked.", "slab": "Hf₃₂Cl₆O₆₁, over 106 Å². The slab was cut from the bulk crystal, with 4 trilayers, of which the lowest is held. Its back is bare and relaxed. All that, and any count in its name, describes the surface as it was first made. A further search with nothing added, on learned potentials and then in DFT, found a rearranged form, which is the start here. Its energy against the first, in eV a cell, is -0.35 in r²SCAN+rVV10, -0.07 in RPBE and -0.15 in rev-vdW-DF2. Back bonds broken: 2 Hf–O. New ones: 2 Hf–O. A real surface needn't have this form. The modified layer is the lowest, in r²SCAN+rVV10 in our DFT code, of those that learned potentials proposed after 6,129 trial structures. A plasma leaves a layer that is less ordered, and often thicker. Its lattice is r²SCAN+rVV10's, from our DFT code. Its free atoms were relaxed in r²SCAN in VASP, to a largest force of 0.04 eV/Å.", "threshold_in_r²SCAN": {"eV": 21.4, "between_eV": [20.93, 21.85], "found": "as the middle of those two kicks, to within 2.2%", "the_Hf_leaves_just_above_it_as": "HfCl₂O"}, "the_kicked_atoms": {"about": "In r²SCAN, before the kick. Bonds are judged by distance, up to 1.25 times the covalent radii's sum, but none is counted between a compound's cations, and only one for an H on a non-metal. Bader's charges scatter by about 0.1 e between like atoms.", "kicked_mass_Da": 213.9, "depth_of_the_Hf_under_the_highest_atom_Å": 3.7, "bonds_to_the_rest_Å": {"Hf–O": [1.95, 2.06, 2.08, 2.14, 2.18, 2.44], "Cl–Hf": [2.51]}, "bonds_within_the_group_Å": {"Hf–Cl": [2.67]}, "in_the_way": "Going straight, a kicked Hf would pass 1.84 Å from O 90. They're 2.18 Å apart at rest, and their covalent radii sum to 2.41. So it probably has to squeeze past, and the threshold may not be a measure of its bonds alone.", "Bader_charges_e": {"the_kicked_Hf": 2.55, "the_whole_group": 1.89, "mean_of_the_atoms_that_hold_it": {"Hf": 2.52, "O": -1.29}}, "the_slab's_gap_on_these_k_points_eV": 4.29}, "frozen_removal_energy": {"about": "The energy to take the kicked atoms far away with every atom frozen, theirs and the slab's, as single points on the r²SCAN structure. The slab and the free atoms are each neutral, and each the lowest that a few starting spins led to. The other methods start from r²SCAN's electronic states, and only rVV10 has long-range dispersion. Nothing relaxes, so it's more than a desorption energy.", "eV": {"r²SCAN": 20.89, "r²SCAN+rVV10": 21.4, "PBEsol": 20.98, "RPBE": 18.2, "HSE06": 20.72}, "the_methods": "agree that it costs energy", "spread_eV": 3.2, "spread_%_of_r²SCAN's": 15.3, "moments_in_r²SCAN_μB": {"free HfCl": 1, "the slab that is left": 3.0}}, "trials_in_r²SCAN": [{"kick_eV": 20.93, "outcome": "the Hf turned back", "after_fs": 424, "steps_calculated": 149, "highest_rise_of_the_group's_centre_Å": 5.63, "drift_of_the_total_energy_%_of_the_kick": 4.3}, {"kick_eV": 21.85, "outcome": "HfCl₂O leaves", "after_fs": 379, "steps_calculated": 138, "highest_rise_of_the_group's_centre_Å": 8.01, "binding_that_remains_eV": 0.06, "spare_eV": 2.17, "drift_of_the_total_energy_%_of_the_kick": 3.9}, {"kick_eV": 22.82, "outcome": "HfCl₂O leaves", "after_fs": 325, "steps_calculated": 123, "highest_rise_of_the_group's_centre_Å": 7.72, "binding_that_remains_eV": 0.05, "spare_eV": 3.09, "drift_of_the_total_energy_%_of_the_kick": 3.3}, {"kick_eV": 24.87, "outcome": "HfCl₂O leaves", "after_fs": 288, "steps_calculated": 115, "highest_rise_of_the_group's_centre_Å": 7.98, "kinetic_energy_along_the_normal_eV": 5.4, "binding_that_remains_eV": 0.05, "spare_eV": 4.84, "drift_of_the_total_energy_%_of_the_kick": 2.7}, {"kick_eV": 29.55, "outcome": "HfCl₂O leaves", "after_fs": 222, "steps_calculated": 105, "highest_rise_of_the_group's_centre_Å": 7.74, "kinetic_energy_along_the_normal_eV": 9.63, "binding_that_remains_eV": 0.04, "spare_eV": 9.21, "drift_of_the_total_energy_%_of_the_kick": 1.6}], "the_slowest_flight_that_left": {"about": "In r²SCAN, after the kick of 21.85 eV. The rise, the kinetic energy and the pull are along the normal, for the centre of mass of the kicked atoms with any ligands that hung on them, less any that have broken away. Their moment is that within the PAW spheres, which hold only part of it.", "columns": ["fs", "rise_Å", "kinetic_energy_eV", "the_cell's_potential_energy_eV", "pull_back_eV_per_Å", "moment_μB"], "rows": [[13.39, 0.58, 18.96, 2.6, 7.46, 0.0], [24.54, 1.02, 16.0, 4.49, 5.49, 0.0], [38.73, 1.54, 13.8, 5.24, 3.42, 0.0], [53.56, 2.05, 12.05, 7.08, 3.9, 0.0], [70.05, 2.56, 9.51, 9.93, 5.91, 0.0], [87.71, 3.04, 6.65, 11.64, 5.24, 0.0], [108.93, 3.52, 4.96, 13.42, 3.14, 0.0], [135.53, 4.04, 4.1, 13.95, -0.01, 0.0], [161.89, 4.54, 3.72, 13.7, 0.24, 0.0], [189.74, 5.05, 3.53, 13.29, 0.57, 0.0], [216.65, 5.54, 3.81, 13.2, 0.45, 0.0], [243.65, 6.03, 3.65, 12.72, 2.55, 0.0], [273.3, 6.5, 2.35, 13.57, 1.05, 0.0], [313.62, 7.04, 2.49, 13.62, -3.29, 0.0], [343.62, 7.52, 2.77, 13.53, 1.66, 0.0], [379.37, 8.01, 1.55, 12.82, 1.67, 0.0]], "hardest_pull_eV_per_Å": 7.46, "at_a_rise_of_Å": 0.58, "as_HfCl₂O_comes_clear": {"angle_from_the_normal_deg": 8, "kinetic_energy_of_its_sideways_motion_eV": 0.05, "kinetic_energy_of_its_rotation_and_vibration_eV": 1.32, "kinetic_energy_of_the_slab_eV": 5.74, "largest_move_of_an_atom_of_the_slab_Å": 2.23}}, "tests_of_the_method": {"The frozen removal energy in r²SCAN on a shifted 2×2 mesh": {"eV": 20.9, "difference_eV": 0.01, "difference_%": 0.0}, "The frozen removal energy in r²SCAN with harder or semicore PAW files at 600 eV": {"eV": 20.67, "difference_eV": -0.22, "difference_%": -1.1}}, "structure": {"about": "In Å, with atoms counted from 0.", "cell": [[10.179, 0.0, 0.0], [0.0, 10.368, 0.0], [0.0, 0.0, 26.4]], "symbols": ["O", "O", "O", "O", "O", "O", "O", "O", "Hf", "Hf", "Hf", "Hf", "Hf", "Hf", "Hf", "Hf", "O", "O", "O", "O", "O", "O", "O", "O", "O", "O", "O", "O", "O", "O", "O", "O", "Hf", "Hf", "Hf", "Hf", "Hf", "Hf", "Hf", "Hf", "O", "O", "O", "O", "O", "O", "O", "O", "O", "O", "O", "O", "O", "O", "O", "O", "Hf", "Hf", "Hf", "Hf", "Hf", "Hf", "Hf", "Hf", "O", "O", "O", "O", "O", "O", "O", "O", "O", "O", "O", "O", "O", "O", "O", "O", "Hf", "Hf", "Hf", "Hf", "Hf", "Hf", "Hf", "Hf", "O", "O", "O", "O", "O", "Cl", "Cl", "Cl", "Cl", "Cl", "Cl"], "positions": [[4.043, 3.686, 2.0], [4.043, 8.87, 2.0], [9.132, 3.686, 2.0], [9.132, 8.87, 2.0], [1.29, 1.035, 2.263], [1.29, 6.219, 2.263], [6.38, 1.035, 2.263], [6.38, 6.219, 2.263], [2.806, 4.949, 2.895], [2.806, 10.134, 2.895], [7.896, 4.949, 2.895], [7.896, 10.134, 2.895], [0.106, 2.399, 3.099], [0.106, 7.583, 3.099], [5.196, 2.399, 3.099], [5.196, 7.583, 3.099], [1.55, 3.67, 3.667], [1.55, 8.854, 3.667], [6.64, 3.67, 3.667], [6.64, 8.854, 3.667], [3.633, 1.3, 3.998], [3.633, 6.484, 3.998], [8.723, 1.3, 3.998], [8.723, 6.484, 3.998], [3.928, 3.982, 4.572], [3.922, 9.155, 4.584], [9.012, 3.985, 4.589], [9.01, 9.163, 4.555], [0.854, 1.621, 5.01], [0.855, 6.802, 5.011], [5.96, 1.598, 4.994], [5.95, 6.794, 5.003], [2.476, 2.805, 5.44], [2.476, 7.99, 5.46], [7.575, 2.803, 5.459], [7.567, 7.995, 5.45], [4.762, 0.218, 5.825], [4.756, 5.408, 5.82], [9.831, 0.209, 5.81], [9.846, 5.414, 5.845], [1.274, 4.217, 6.246], [1.26, 9.383, 6.252], [6.351, 4.205, 6.244], [6.313, 9.32, 6.309], [3.171, 1.286, 6.707], [3.183, 6.472, 6.748], [8.27, 1.264, 6.709], [8.249, 6.477, 6.758], [3.612, 3.827, 7.126], [3.574, 8.995, 7.167], [8.707, 3.781, 7.166], [8.711, 9.011, 7.085], [0.405, 0.916, 7.713], [0.419, 6.129, 7.714], [5.51, 0.971, 7.65], [5.532, 6.161, 7.72], [2.069, 4.971, 8.042], [2.042, 10.128, 8.057], [7.186, 4.916, 8.068], [7.205, 10.157, 8.075], [4.32, 2.374, 8.409], [4.347, 7.587, 8.493], [9.402, 2.318, 8.536], [9.263, 7.565, 8.506], [0.927, 3.495, 8.835], [0.792, 8.717, 8.874], [5.992, 3.475, 8.819], [5.713, 9.017, 8.994], [2.794, 1.293, 9.311], [2.83, 6.453, 9.436], [7.739, 1.37, 9.279], [7.913, 6.271, 9.421], [3.28, 3.964, 9.725], [3.089, 9.14, 9.794], [8.357, 3.835, 9.749], [8.1, 8.949, 9.578], [5.064, 1.675, 10.42], [5.206, 6.945, 10.368], [0.03, 1.709, 10.503], [-0.036, 6.787, 10.356], [1.665, 2.954, 10.704], [1.583, 7.867, 10.554], [6.786, 2.714, 10.614], [6.509, 8.425, 10.79], [3.761, 0.291, 10.977], [4.189, 5.298, 10.984], [10.392, 0.526, 12.14], [8.999, 5.275, 11.015], [0.53, 4.391, 11.366], [0.814, 9.121, 11.832], [2.172, 1.183, 11.871], [5.831, 4.377, 11.218], [5.155, 9.494, 11.708], [2.979, 6.986, 12.508], [8.142, 3.477, 12.698], [10.4, 1.116, 14.407], [3.214, 3.774, 12.719], [7.837, 0.238, 12.146], [7.77, 6.962, 12.518]], "held_atoms": [0, 1, 2, 3, 4, 5, 6, 7, 8, 9, 10, 11, 12, 13, 14, 15, 16, 17, 18, 19, 20, 21, 22, 23], "kicked_atoms": [80, 96], "direction_of_the_kick": [0, 0, 1], "moves_of_over_0.2_Å_by_the_end_of_the_trial_at_21.85_eV": {"O 27": [-0.2, 0.08, 0.07], "Hf 38": [-0.2, 0.09, -0.02], "O 43": [-0.15, -0.09, 0.2], "O 45": [0.05, 0.19, -0.05], "O 46": [-0.27, -0.15, -0.14], "O 47": [-0.17, -0.11, 0.03], "O 50": [-0.12, -0.17, -0.01], "O 53": [-0.22, 0.11, 0.03], "Hf 56": [-0.24, -0.05, 0.24], "Hf 57": [-0.24, -0.07, -0.06], "Hf 60": [-0.27, -0.01, -0.08], "Hf 62": [0.14, 0.09, 0.3], "Hf 63": [-0.06, 0.05, 0.19], "O 64": [-0.42, 0.51, 0.3], "O 65": [-0.04, 0.04, 0.27], "O 66": [-0.24, 0.46, 0.34], "O 67": [-0.15, 0.24, 0.23], "O 68": [0.14, -0.42, -0.11], "O 72": [-0.11, -0.19, 0.02], "O 73": [0.28, -0.42, 0.38], "O 74": [-0.16, -0.03, 0.2], "O 75": [-0.1, -0.08, 0.3], "O 76": [-0.02, -0.07, -0.25], "O 79": [-0.15, -0.02, 0.31], "Hf 80": [-0.1, 0.1, 7.94], "Hf 81": [0.08, -0.1, 0.21], "Hf 84": [0.19, -0.06, -0.03], "Hf 85": [0.27, -0.35, -0.26], "Hf 86": [0.68, 0.52, 0.12], "Hf 87": [-0.2, 0.02, 0.03], "O 88": [2.55, -0.52, 7.33], "O 89": [0.77, 0.3, -0.03], "O 90": [0.57, 0.2, 0.25], "O 91": [0.09, -0.25, 0.57], "O 92": [0.39, 0.3, 0.27], "Cl 93": [-0.17, -0.93, -0.18], "Cl 94": [2.05, 0.25, -0.11], "Cl 95": [1.64, 0.52, 2.22], "Cl 96": [-2.17, -1.52, 8.35], "Cl 97": [1.35, 0.55, 1.69], "Cl 98": [-0.22, -0.08, 0.07]}}, "run_times": ["r²SCAN relaxation in VASP (99 atoms): 942 s on 16 vCPUs (AMD EPYC).", "single point in VASP (r²SCAN), 10 runs (95 to 99 atoms): 172 to 1,741 s each on 16 vCPUs (AMD EPYC, Intel Xeon).", "single points of a free atom or molecule in VASP, in several spin states (r²SCAN), 6 runs (2 to 4 atoms): 136 to 586 s each on 16 vCPUs (AMD EPYC).", "a leg of a r²SCAN trajectory in VASP, 20 runs (99 atoms): 499 to 5,556 s each on 16 vCPUs (AMD EPYC).", "single points in VASP (r²SCAN, r²SCAN+rVV10, PBEsol, RPBE), 2 runs (97 to 99 atoms): 265 to 1,011 s each on 16 vCPUs (Intel Xeon).", "single points of a free atom or molecule in VASP, in several spin states (r²SCAN, r²SCAN+rVV10, PBEsol, RPBE) (2 atoms): 200 s on 16 vCPUs (AMD EPYC).", "r²SCAN single point in VASP, with Bader's charges by critic2 (99 atoms): 238 s on 16 vCPUs (AMD EPYC).", "single points in VASP (r²SCAN, HSE06), 2 runs (97 to 99 atoms): 1,044 to 2,230 s each on 16 vCPUs (AMD EPYC, Intel Xeon).", "single points of a free atom or molecule in VASP, in several spin states (r²SCAN, HSE06) (2 atoms): 297 s on 16 vCPUs (Intel Xeon)."]}